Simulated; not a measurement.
{"formula": "LaCuOTe", "space_group": "P4/nmm", "property": "surface energy and band edges", "of": {"face": "(1 0 2)", "termination": "CuO, with Te at 0.48 Å beneath it as cut"}, "method": {"name": "r²SCAN on a slab, with HSE06 for the band edges that are marked so", "program": "dft", "known_error": "In our tests on ten faces, ionisation energies were on average 0.4 eV off in HSE06 and 0.8 in r²SCAN, and up to 1.1 and 1.7 too low (MgO), and seven faces' affinities 0.3 and 0.4 eV off on average, and up to 0.9 and 1.2; the surface energy is untested."}, "notes": ["The band edges are the crystal's own, and leave out the face's states in the gap.", "The cut breaks 7.6 La–Te (3.50 Å), 3.8 Cu–Cu (2.95 Å), 3.8 Cu–Te (2.65 Å) and 3.8 La–O (2.40 Å) bonds per nm², for the two new faces together.", "The Cu–Cu pairs were taken for bonds by their distances alone. Here those atoms are at most weakly bonded to each other, so those pairs are better read as contacts.", "The slab is bare and stoichiometric. A learned potential (PET-OMat) chose its cut and starting positions, from which r²SCAN relaxed it, with its middle held. A reconstruction may have been missed.", "The remaining notes are on the crystal's structure and ground state.", "r²SCAN puts Cu's and Ag's filled d levels too high, so such a compound's gap is typically 0.6 to 1.1 eV too narrow, and can close.", "With spin–orbit coupling a gap in r²SCAN is usually too narrow, so it needn't be nearer the real one than the gap without."], "values": {"surface_energy_J_per_m2": 0.49, "ionisation_energy_eV": 3.9, "electron_affinity_eV": 2.41, "ionisation_energy_hse06_eV": 4.31, "electron_affinity_hse06_eV": 2.1, "gap_at_face_eV": 1.15, "filled_surface_states_above_valence_top_eV": 0.34, "tensile_surface_stress_averaged_over_directions_N_per_m": 1.1, "outer_atoms_move_out_from_slab_middle_A": {"Cu": -0.81, "O": -0.17}}, "structure": {"origin_choice": 2, "cell": {"a": 4.178, "c": 9.376}, "sites": [["La", "2c", 0.25, 0.25, 0.3737], ["Cu", "2a", 0.75, 0.25, 0], ["O", "2b", 0.75, 0.25, 0.5], ["Te", "2c", 0.25, 0.25, 0.8266]], "relaxed_in": "r²SCAN", "starting_structure": "a calculated one from the Materials Project", "slab": {"atoms": 48, "thickness_A": 18.7, "surface_cell": {"a": 4.18, "b": 12.56, "gamma": 90.0}}}, "ground_state": {"method": "r²SCAN", "program": "dft", "energy_above_hull_meV_per_atom": 9, "magnetic_order": "none"}, "notes_on_the_results": {"notes": ["Relaxing forms new Cu–Cu bonds of 2.96 Å in place of severed ones.", "The values leave out spin–orbit coupling, which takes the crystal's gap from 1.48 to 1.32 eV, and can move both band edges."]}, "run_times": {"this_property": ["The learned potential PET-OMat, first guess at the structure, which DFT may not use (8 atoms): 8 s on 4 vCPUs (Intel Xeon).", "The learned potential PET-OMat, screening and relaxations of candidate slabs, 3 runs (at most 128 atoms): from 28 s (1 face) to 2.8 min (12 faces) on 16 vCPUs (Intel Xeon), summing to 3.8 min.", "r²SCAN relaxation in a fixed cell, 8 runs (cell with vacuum): from 21 s (48 atoms, 9 k-points, 2 steps) to 54 s (48 atoms, 8 k-points, 6 steps) on 16 vCPUs (AMD EPYC), summing to 4.2 min.", "r²SCAN single point, 12 runs: from 9 s (8 atoms, 80 k-points) to 57 s (24 atoms, 6 k-points, cell with vacuum) on 4 vCPUs, summing to 6.2 min.", "r²SCAN single point, 4 runs (cell with vacuum): from 22 s (40 atoms, 10 k-points) to 37 s (48 atoms, 25 k-points) on 16 vCPUs (AMD EPYC), summing to 1.9 min.", "r²SCAN single point with band energies, 4 runs (cell with vacuum): from 59 s (40 atoms, 10 k-points, bands at 21 k-points) to 90 s (48 atoms, 25 k-points, bands at 28 k-points) on 16 vCPUs (AMD EPYC), summing to 4.8 min.", "r²SCAN single point with band energies, 2 runs (8 atoms, bands at 1 k-point): 6 s (147 k-points) and 6 s (75 k-points) on 4 vCPUs (AMD EPYC).", "HSE06 single point with band energies (8 atoms, 147 k-points, bands at 2 k-points): 30 s on 16 vCPUs (AMD EPYC).", "HSE06 single point, 4 runs (cell with vacuum): from 8.4 min (24 atoms, 6 k-points) to 14 min (32 atoms, 9 k-points) on 16 vCPUs (AMD EPYC), summing to 44 min.", "Together these used 16 vCPU-hours.", "These runs were for 4 cuts of its faces together."]}}